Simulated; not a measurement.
{"what": "The passage of one Bi atom through monolayer GaS with no defect.", "series": ["Metals through monolayer GaS with no defect (the metal changes)", "Bi through openings in monolayer GaS (the opening changes)", "Bi through sheets with no defect (the sheet changes)"], "method": "Plane-wave PAW DFT in our DFT code, with a smooth cutoff about 360 eV, Gaussian smearing of 0.01 eV, a dipole correction and a search for lower electronic states at each minimum and top. Structures, and every value that names no other method, are from r²SCAN+rVV10 on Γ alone, at its own lattice constant. The values of HSE06+rVV10, rev-vdW-DF2, RPBE are single points at those structures, and not their own minima or saddles. HSE06's rVV10 has our DFT code's own fitted damping. RPBE has no dispersion. Each value under energies includes the change that r²SCAN+rVV10 gave on a Γ-centred 3×3 k-mesh. The periodic cell is neutral, with one guest, and the sheet free-standing, with no substrate, metal film or field. Energies are static, with no zero-point or thermal terms, and with collinear spin and no spin–orbit coupling.", "search": "The learned potential PET-MAD-S 1.6 proposed the structures: it dropped the atom on up to ten spots of each face (or of one, where they're alike) and put it at 16 random places in the sheet, all within 2.7 Å of the cell's middle, and relaxed 7 ways through, of which 1 had its minima relaxed in DFT. The minima and tops given here were then relaxed in r²SCAN+rVV10, with every atom free and the cell fixed, the tops by a climbing elastic band. The atom was also dropped on any of the usual sites that those lacked in r²SCAN+rVV10 itself. The path is the lowest over all those hops, which may be joined through copies by symmetry. Hops that looked far lower than the highest weren't climbed. No path was tried on which the atom stays behind in place of one of the sheet's, so a lower route may exist.", "lab_check": "The barriers are unchecked, as we found no measured one for a metal's passage through a known opening. Against related measurements, mostly on supported sheets or bulk crystals, r²SCAN+rVV10 missed two of our marks. Taking a top under the free atom's energy plus 0.3 eV as passable, it gave 4 of 5 reported outcomes (3 of them inferred with DFT's help), but not the only one that was blocked, Au at bilayer silica. For K on graphene it gave a binding 46% (0.46 eV) stronger, and a height just over 7% lower, than those on graphite, against marks of 25% and 7%. It met our marks on 6 bond lengths in graphene's holes (1.2% off on average; 4 are EXAFS fits of N-doped carbon powders) and on adatoms' sites and magnetism (5 of 6 right, but not Co's site).", "known_errors": "The search can miss a lower path or minimum. A second one, with other random starts and twice the effort, moved 5 of 58 random cases' barriers by over 0.1 eV: one down by 0.4 eV (53%), and four up by 8 to 14%. Another learned potential led DFT to a barrier over 0.1 eV lower in 2 of 27 (by 4 to 5%), and to such a deeper minimum in 1 of 28 (by 7% of its binding). Cells about twice as large moved 10 barriers by 0.05 eV on average (1.5% of their mean, but 45% of the smallest), and their binding energies by up to 7%, though the cases that depend most on the k-mesh weren't among them. In 4 cases VASP, on the same structures, differed by up to 0.02 eV in the barrier (at most 8%) and up to 0.13 eV in the binding energy (29% of that one).", "definitions": "A minimum counts if the guest has pulled none of the sheet's atoms from its place, or else only where no other was found. A landing is the lowest such one that an atom dropped from that side relaxed into, which can lie within the sheet, or at which the proposed paths stopped at over 2.8 Å from the middle on that side, if the way from there has the same top. A barrier is the path's top over that landing, so it leaves out the energy to get away again afterwards. The binding energy is the free atom's and the empty sheet's, less that of the deepest minimum that counts, which needn't lie on the path. A height is over the sheet's middle plane, as that lies about the atom. The solid metal is rhombohedral Bi. An atom is out of its place if it has lost over half of its bonds or, except at a landing, if the guest has taken its site. Such exchanges weren't searched for, and can lie much deeper.", "empty_sheet": {"cell": "Ga32S32", "unstrained_lattice_constant_A": 3.577, "faces_are_alike": true, "widest_straight_channel_radius_to_the_nuclei_A": 2.06, "cell_moment_muB": {"r²SCAN+rVV10": 0.0, "HSE06+rVV10": 0.0, "rev-vdW-DF2": 0.0, "RPBE": 0.0}, "highest_filled_and_lowest_empty_level_from_the_upper_vacuum_eV": {"r²SCAN+rVV10": [-6.58, -3.68], "HSE06+rVV10": [-6.94, -3.62]}}, "free_atom_moment_muB": {"r²SCAN+rVV10": 3.0, "HSE06+rVV10": 3.0, "rev-vdW-DF2": 3.0, "RPBE": 3.0}, "outcome": "In r²SCAN+rVV10 the cell's moment is 3 μB at the upper landing and 1 at the top, so the barrier assumes that the spin changes freely on the way.", "energies": {"barrier_from_above_eV": {"r²SCAN+rVV10": 3.53, "HSE06+rVV10": 3.19, "rev-vdW-DF2": 3.02, "RPBE": 3.58}, "binding_energy_eV": {"r²SCAN+rVV10": 0.2, "HSE06+rVV10": 0.24, "rev-vdW-DF2": 0.24, "RPBE": -0.09}, "top_over_the_free_atom_eV": {"r²SCAN+rVV10": 3.33, "HSE06+rVV10": 2.95, "rev-vdW-DF2": 2.78, "RPBE": 3.67}, "deepest_minimum_over_the_solid_metal_eV": {"r²SCAN+rVV10": 2.34}, "top_over_the_solid_metal_eV": {"r²SCAN+rVV10": 5.88}}, "agreement": {"barrier_from_above": "The 4 functionals span 0.56 eV (16% of r²SCAN+rVV10's value), and agree on the sign.", "binding_energy": "The 4 functionals span 0.33 eV (165% of r²SCAN+rVV10's value), and differ in sign.", "top_over_the_free_atom": "The 4 functionals span 0.89 eV (27% of r²SCAN+rVV10's value), and agree on the sign."}, "rates": {"about": "log₁₀ of the passages a second of an atom at the upper landing, by Arrhenius's law with an assumed, and not calculated, attempt frequency of 10¹³ per second. It leaves out getting away on the far side, and the atom's leaving by easier ways.", "at_100_C": {"r²SCAN+rVV10": -34.7, "HSE06+rVV10": -30.1, "rev-vdW-DF2": -27.8, "RPBE": -35.4, "spread_in_decades": 7.6}, "at_400_C": {"r²SCAN+rVV10": -13.4, "HSE06+rVV10": -10.9, "rev-vdW-DF2": -9.6, "RPBE": -13.8, "spread_in_decades": 4.2}}, "landing_from_above": {"height_A": 5.49, "nearest_neighbours_A": {"S": [3.81, 3.81, 3.82]}, "guest_hirshfeld_moment_muB": 2.75, "guest_bader_charge_e": 0.06, "largest_move_of_a_sheet_atom_A": 0.01, "cell_moment_muB": {"r²SCAN+rVV10": 3.0, "HSE06+rVV10": 3.0, "rev-vdW-DF2": 3.0, "RPBE": 3.0}, "highest_filled_and_lowest_empty_level_from_the_upper_vacuum_eV": {"r²SCAN+rVV10": [-5.35, -3.69], "HSE06+rVV10": [-5.58, -3.63]}}, "top_of_the_path": {"height_A": -0.12, "nearest_neighbours_A": {"S": [2.68], "Ga": [2.71, 2.71, 2.73]}, "guest_hirshfeld_moment_muB": 0.17, "guest_bader_charge_e": 0.14, "sheet_bonds_opened": ["Ga–S from 2.33 to 3.86 Å", "Ga–S from 2.33 to 3.97 Å", "Ga–Ga from 2.44 to 3.04 Å"], "largest_move_of_a_sheet_atom_A": 1.2, "cell_moment_muB": {"r²SCAN+rVV10": 1.0, "HSE06+rVV10": 1.0, "rev-vdW-DF2": 1.0, "RPBE": 1.0}, "highest_filled_and_lowest_empty_level_from_the_upper_vacuum_eV": {"r²SCAN+rVV10": [-5.23, -4.53], "HSE06+rVV10": [-5.42, -4.45]}, "energy_of_bending_the_sheet_alone_eV": 5.14}, "path": {"about": "From above to below, in r²SCAN+rVV10, without the finer mesh. Energies count from the landing from above, and the images' include the smearing's entropy.", "steps": [{"minimum_eV": 0.0, "height_A": 5.49, "nearest_neighbours_A": {"S": [3.81, 3.81, 3.82]}}, {"hop": "not climbed, as it looked far lower than the highest"}, {"minimum_eV": 0.48, "height_A": 4.78, "nearest_neighbours_A": {"S": [2.58]}}, {"hop": "not climbed, as it looked far lower than the highest"}, {"minimum_eV": 1.2, "height_A": 3.48, "nearest_neighbours_A": {"S": [2.43], "Ga": [2.84, 2.84]}}, {"hop": "climbed", "top_eV": 1.91, "images_height_A": [3.48, 3.5, 3.6, 3.51, 3.51, 3.4, 2.85, 2.62, 2.5], "images_eV": [1.2, 1.51, 1.69, 1.62, 1.66, 1.73, 1.91, 1.89, 1.88], "images_cell_moment_muB": [1.0, 1.0, 1.0, 1.0, 1.0, 1.0, 1.0, 1.0, 1.0], "its_dips_relaxed": [{"minimum_eV": 1.2, "height_A": 3.49, "nearest_neighbours_A": {"S": [2.43], "Ga": [2.84, 2.84]}}]}, {"minimum_eV": 1.88, "height_A": 2.5, "nearest_neighbours_A": {"S": [2.38], "Ga": [2.64, 2.64, 2.71]}}, {"hop": "climbed", "top_eV": 3.42, "images_height_A": [2.5, 3.71, 1.44, -0.12, -0.57, -2.46, -2.64, -3.53, -2.5], "images_eV": [1.88, 1.72, 2.12, 3.42, 2.66, 2.13, 1.89, 1.73, 1.88], "images_cell_moment_muB": [1.0, 1.0, 1.0, 1.0, 1.0, 1.0, 1.0, 1.0, 1.0], "its_dips_relaxed": [{"minimum_eV": 1.68, "height_A": 3.66, "nearest_neighbours_A": {"S": [2.35]}}, {"minimum_eV": 1.2, "height_A": -3.49, "nearest_neighbours_A": {"S": [2.43], "Ga": [2.84, 2.84]}}]}, {"minimum_eV": 1.88, "height_A": -2.5, "nearest_neighbours_A": {"S": [2.38], "Ga": [2.64, 2.64, 2.71]}}, {"hop": "not climbed, as it looked far lower than the highest"}, {"minimum_eV": 1.2, "height_A": -3.48, "nearest_neighbours_A": {"S": [2.43], "Ga": [2.84, 2.84]}}, {"hop": "not climbed, as it looked far lower than the highest"}, {"minimum_eV": 0.48, "height_A": -4.78, "nearest_neighbours_A": {"S": [2.58]}}, {"hop": "not climbed, as it looked far lower than the highest"}, {"minimum_eV": 0.0, "height_A": -5.49, "nearest_neighbours_A": {"S": [3.81, 3.81, 3.82]}}]}, "structures": {"about": "Cartesian positions in Å, from r²SCAN+rVV10, of the guest and of 24 of the sheet's atoms about its way.", "cell": [[14.308, 0.0, 0.0], [-7.154, 12.391, 0.0], [0.0, 0.0, 19.0]], "empty": ["Ga 0.00 2.07 1.22", "Ga 0.00 2.07 -1.22", "S 1.79 1.03 2.29", "S 1.79 1.03 -2.29", "Ga 3.58 -4.13 1.22", "Ga 3.58 -4.13 -1.22", "Ga 1.79 -1.03 1.22", "Ga 1.79 -1.03 -1.22", "S 3.58 -2.07 2.29", "S 3.58 -2.07 -2.29", "S -1.79 -5.16 2.29", "S -1.79 -5.16 -2.29", "S -3.58 -2.07 2.29", "S -3.58 -2.07 -2.29", "S -1.79 1.03 2.29", "S -1.79 1.03 -2.29", "Ga 0.00 -4.13 1.22", "Ga 0.00 -4.13 -1.22", "S 1.79 -5.16 2.29", "S 1.79 -5.16 -2.29", "Ga -1.79 -1.03 1.22", "Ga -1.79 -1.03 -1.22", "S 0.00 -2.07 2.29", "S 0.00 -2.06 -2.29"], "landing_from_above": ["Bi 0.00 0.00 5.50", "Ga 0.00 2.07 1.22", "Ga 0.00 2.07 -1.22", "S 1.79 1.04 2.29", "S 1.79 1.03 -2.29", "Ga 3.58 -4.13 1.22", "Ga 3.58 -4.13 -1.22", "Ga 1.79 -1.03 1.22", "Ga 1.79 -1.03 -1.22", "S 3.58 -2.07 2.30", "S 3.58 -2.06 -2.29", "S -1.79 -5.16 2.29", "S -1.79 -5.16 -2.30", "S -3.58 -2.07 2.30", "S -3.58 -2.06 -2.29", "S -1.79 1.04 2.29", "S -1.79 1.03 -2.29", "Ga 0.00 -4.13 1.21", "Ga 0.00 -4.13 -1.22", "S 1.79 -5.16 2.29", "S 1.79 -5.16 -2.30", "Ga -1.79 -1.03 1.22", "Ga -1.79 -1.03 -1.22", "S 0.00 -2.07 2.29", "S 0.00 -2.06 -2.29"], "top_of_the_path": ["Bi 0.21 -2.34 0.09", "Ga 0.01 2.00 1.00", "Ga 0.02 2.15 -1.46", "S 1.77 0.97 2.09", "S 1.88 1.43 -2.72", "Ga 3.52 -4.11 1.25", "Ga 3.50 -4.07 -1.19", "Ga 2.29 -0.70 0.63", "Ga 2.06 -0.66 -1.81", "S 3.53 -1.96 2.14", "S 3.70 -2.12 -2.54", "S -2.11 -5.47 2.70", "S -1.71 -5.11 -2.05", "S -3.69 -2.10 2.36", "S -3.54 -2.09 -2.27", "S -1.71 0.98 2.22", "S -1.84 1.29 -2.58", "Ga -0.12 -4.55 2.08", "Ga -0.07 -5.01 -0.40", "S 1.98 -5.32 2.61", "S 1.63 -5.12 -2.04", "Ga -1.74 -1.22 1.60", "Ga -1.84 -0.73 -1.41", "S -0.23 -2.45 2.96", "S 0.08 -1.63 -2.49"]}, "run_times": ["relaxation with r²SCAN+rVV10 in our DFT code (4 atoms): 8 s on 8 vCPUs (AMD EPYC).", "starting structures, relaxed by the learned potential PET-MAD-S 1.6 (64 atoms): 28 s on 4 vCPUs (AMD EPYC).", "r²SCAN+rVV10 relaxations in our DFT code, with searches for lower electronic states, 15 runs (64 to 65 atoms): 24 to 494 s each on 16 vCPUs (AMD EPYC, AMD EPYC 9755, AMD EPYC 9R45, Intel Xeon, Intel Xeon Platinum 8488C).", "a search for resting places and paths, by the learned potential PET-MAD-S 1.6 (65 atoms): 1,346 s on 8 vCPUs (Intel Xeon).", "r²SCAN+rVV10 climbing elastic band in our DFT code, with a search for lower electronic states at its top, 2 runs (65 atoms): 878 to 2,864 s each on 16 vCPUs (Intel Xeon).", "single points in our DFT code, with searches for lower electronic states, by r²SCAN+rVV10, rev-vdW-DF2, RPBE, 4 runs (1 to 65 atoms): 36 to 1,768 s each on 16 vCPUs (AMD EPYC, Intel Xeon).", "HSE06+rVV10 single point in our DFT code, started from r²SCAN+rVV10's, with searches for lower electronic states (65 atoms): 26 s on one H100.", "HSE06+rVV10 single point in our DFT code, started from r²SCAN+rVV10's, with searches for lower electronic states (65 atoms): 424 s on 16 vCPUs (Intel Xeon).", "single points in our DFT code, with searches for lower electronic states, by r²SCAN+rVV10 (64 atoms): 39 s on 16 vCPUs (AMD EPYC).", "HSE06+rVV10 single point in our DFT code, started from r²SCAN+rVV10's, with searches for lower electronic states, 2 runs (1 to 64 atoms): 12 to 24 s each on one H200.", "r²SCAN+rVV10 relaxation of the solid metal in our DFT code (2 atoms): 14 s on 8 vCPUs (AMD EPYC)."]}